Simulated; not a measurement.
{"formula": "NiCr3S6", "space_group": "R-3", "property": "relaxed structure and formation energy", "method": {"name": "r²SCAN", "program": "dft", "known_error": "On magnetic metals in our tests, it missed measured formation enthalpies by 0.08 eV per atom and volumes by 2% on average. Its competing phases and elements may have used any of our builds. Put on one zero, their energies agreed within 0.13 meV per atom in nine of ten, but about one magnetic run in fifty ended in another state."}, "notes": ["A learned potential took the relaxation's first steps, and DFT finished it. No distortion of lower symmetry was looked for, except any that an order of spins or orbitals brings, so the crystal may be unstable against one.", "The hull is built from a list of measured and predicted phases of these elements, in the same method. Most of those were relaxed by a learned potential and then loosely by DFT, which in a few left the potential's cell as it was.", "In our tests the cohesive energies of 22 transition metals missed by 0.4 eV per atom on average, and a compound carries its elements' errors in proportion.", "The states at the Fermi level are averaged over about 0.1 eV.", "A label such as Cr1 counts that element's sites, in the structure's order.", "Our list of phases has no other structure of this formula, so none was compared.", "Without a U, r²SCAN can turn an insulating sulfide or selenide with moments into a metal, as r²SCAN did GaV₄S₈ in our tests, though most such metals had no gap in HSE06 either.", "r²SCAN can give a metal moments that are too large, or that the real one lacks, and can choose the wrong order."], "caution": "Some of these results are doubtful; see the notes after them.", "values": {"formation_energy_eV_per_atom": -0.851, "energy_above_hull_meV_per_atom": 50, "cohesive_energy_eV_per_atom": 4.14, "band_gap_eV": 0.0, "states_at_fermi_level_per_eV_per_atom": 0.43, "unenhanced_sommerfeld_coefficient_mJ_per_K2_per_mol_of_atoms": 1.02, "density_g_per_cm3": 4.01, "volume_Å3_per_atom": 16.84, "magnetic_order": "ferrimagnetic", "kind_of_order_is_decided_in_this_method": true, "net_moment_μB_per_formula_unit": 6.4, "dimensions_of_bonding": 3, "is_polar": false, "nearest_neighbours_Å": {"Cr–S": 2.35, "Ni–S": 2.4}, "neighbours": {"Ni": "6 S at 2.40 Å and 2 Cr at 2.89 Å [NiS₆ octahedron]", "Cr1": "6 S at 2.38 Å [CrS₆ octahedron]", "Cr2": "6 S (3 at 2.35 and 3 at 2.42 Å) and 1 Ni at 2.89 Å [CrS₆ octahedron, angles 87 to 98°]", "S": "3 Cr (1 at 2.35, 1 at 2.38 and 1 at 2.42 Å) and 1 Ni at 2.40 Å"}, "shortest_distances_of_other_pairs_Å": {"Cr–Cr": 3.44}, "lowest_mixture_of_other_formulas": [{"formula": "Cr2S3", "space_group": "R-3", "share_of_atoms": 0.5, "formation_energy_eV_per_atom": -1.044, "structure_is_from": "the Materials Project"}, {"formula": "NiCr2S4", "space_group": "I4_1md", "share_of_atoms": 0.35, "formation_energy_eV_per_atom": -0.9, "structure_is_from": "our own calculations"}, {"formula": "NiS2", "space_group": "Pa-3", "share_of_atoms": 0.15, "formation_energy_eV_per_atom": -0.429, "structure_is_from": "the Materials Project"}], "energy_above_that_mixture_meV_per_atom": 50}, "structure": {"cell": {"a": 5.954, "c": 16.455}, "sites": [["Ni", "3a", 0, 0, 0], ["Cr", "3b", 0, 0, 0.5], ["Cr", "6c", 0, 0, 0.1757], ["S", "18f", 0.006, 0.3461, 0.7534]], "relaxed_in": "r²SCAN", "before_relaxation": {"source": "a calculated one from the Alexandria database", "space_group": "R-3", "cell": {"a": 5.91, "c": 16.3}, "sites": [["Ni", "3a", 0, 0, 0], ["Cr", "3b", 0, 0, 0.5], ["Cr", "6c", 0, 0, 0.1756], ["S", "18f", 0.0055, 0.3455, 0.7525]]}}, "notes_on_the_results": {"notes": ["Through its 6 S, Ni shares faces with 2 Cr, and corners with 12 Cr. Through its 6 S, Cr1 shares edges with 6 Cr, and corners with 6 Ni. Through its 6 S, Cr2 shares a face with 1 Ni, edges with 6 Cr, and corners with 3 Ni.", "The formation energy is relative to ferromagnetic fcc Ni, antiferromagnetic bcc Cr and orthorhombic S₈.", "The NiCr₂S₄ in the mixture lies 10 meV per atom below a measured form, which is in space group C2/m (COD 1008079).", "The Ni ions lie on a symmetry axis and, by a rough count from the net moment, may have their d level partly filled, and no run started from a Jahn–Teller distortion that alternates from ion to ion. So r²SCAN could have missed a gap that needs such a distortion, or an order of the orbitals or charges."]}, "run_times": {"relaxation_and_ground_state": ["The learned potential PET-OMat, first guess at the structure, which DFT may not use (10 atoms): 7 s on 4 vCPUs (Intel Xeon).", "r²SCAN single point, 2 runs (10 atoms): 9 s (4×4×4 k-mesh, spin-polarised) and 20 s (320 k-points, light settings) on 4 vCPUs.", "r²SCAN single point, 17 runs (spin-polarised): from 6 s (10 atoms, 320 k-points, light settings) to 19 s (20 atoms, 160 k-points, light settings) on 16 vCPUs (AMD EPYC), summing to 3.5 min.", "r²SCAN relaxation, 3 runs (spin-polarised, 6 steps): from 15 s (10 atoms, 245 k-points) to 35 s (20 atoms, 120 k-points) on 16 vCPUs (AMD EPYC), summing to 69 s.", "r²SCAN single point with band energies, 3 runs (10 atoms, 648 k-points, spin-polarised): from 16 s (bands at 53 k-points) to 23 s (bands at 246 k-points) on 16 vCPUs (AMD EPYC), summing to 58 s.", "Together these used 91 vCPU-minutes."]}}